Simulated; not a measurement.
{"formula": "Fr2WI6", "space_group": "Fm-3m", "property": "a calculation that gave no result", "of": {"calculation": "a fit to the energies of spin orders", "settings": {"transition": "Néel"}}, "method": {"name": "a fit to the energies of spin orders, for the crystal as relaxed in r²SCAN+U+rVV10 (U = 3 eV on W)", "program": "The DFT code for the ground state"}, "notes": ["The remaining notes are on the crystal's structure and ground state.", "Nearly all the compounds of Fr from which the hull is built are copies of like elements' compounds, so a missing competing phase is likelier than usual.", "The magnetic orders were compared without spin–orbit coupling, which is strong on W, and can change which is lowest.", "r²SCAN+U+rVV10 can choose the wrong magnetic order, or give one to a crystal that really has none."], "caution": "The crystal's structure or ground state is in some doubt; see the notes after the results.", "structure": {"cell": {"a": 11.55}, "sites": [["Fr", "8c", 0.25, 0.25, 0.25], ["W", "4a", 0, 0, 0], ["I", "24e", 0.241, 0, 0]], "relaxed_in": "r²SCAN+U+rVV10 (U = 3 eV on W)", "starting_structure": "a guess, made by putting other elements into another crystal's structure, with its cell estimated from like compounds, by learned potentials and a fit to DFT's volumes"}, "ground_state": {"method": "r²SCAN+U+rVV10", "program": "dft", "energy_above_hull_meV_per_atom": 5, "magnetic_order": "antiferromagnetic"}, "notes_on_the_results": {"notes": ["The script that sets up and analyses its runs stopped with an error, which tells nothing about the crystal or the program.", "The remaining notes are on the crystal's structure and ground state.", "The spins lie 8.2 Å or more apart and hardly couple, so they would be paramagnetic at all but the lowest temperatures.", "The ground state's band edges weren't searched for again with spin–orbit coupling, so its gap with that may be too wide.", "The gap in r²SCAN+U+rVV10 may be too narrow, but a U on Mo or W can also open a gap in a crystal that is really a metal."]}, "run_times": {"this_calculation": ["r²SCAN+U+rVV10 single point, 4 runs (18 atoms, spin-polarised): from 7.4 min (16 k-points) to 11 min (18 k-points) on 4 vCPUs (Intel Xeon), summing to 35 min.", "r²SCAN+U+rVV10 single point, 4 runs (36 atoms, 9 k-points, spin-polarised): 2.3 to 8.1 min each on 16 vCPUs (Intel Xeon), summing to 17 min.", "UppASD, classical Heisenberg Monte Carlo temperature scan with the model's ground state, unfinished (2 spins and 12 couplings per cell, supercells of some thousands of spins): 2.5 min on 16 vCPUs (Intel Xeon).", "Together these used 7.6 vCPU-hours."]}}